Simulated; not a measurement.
{"formula": "RbTl2NpCl8", "space_group": "P2/m", "property": "relaxed structure and formation energy", "method": {"name": "r²SCAN+rVV10", "program": "dft", "known_error": "On compounds of Pa to Cm in our tests, with or without rVV10, it missed over 50 measured formation enthalpies by 0.07 to 0.08 eV per atom and 147 volumes by 2.2% on average."}, "notes": ["A learned potential took the relaxation's first steps, and DFT finished it. No distortion of lower symmetry was looked for, except any that an order of spins or orbitals brings, so the crystal may be unstable against one.", "The values with spin–orbit coupling rest on a further run, with no atom moved and the spins started along c. All the others leave it out. With Pa to Cm we haven't tested the coupling's effect on the formation energy against measurement, and it can differ much between functionals and between programs.", "The hull is built from a list of measured and predicted phases of these elements, in the same method. Most of those were relaxed by a learned potential and then loosely by DFT, which in a few left the potential's cell as it was.", "In our tests the cohesive energies of Th to Cm missed by up to 1 eV per atom.", "Without spin–orbit coupling, which lowers free atoms of Tl, Pb, Bi and Po, the cohesive energy is too high.", "A label such as Cl1 counts that element's sites, in the structure's order.", "The formation energy is relative to bcc Rb, hcp Tl, α-Np and Cl₂ molecules.", "Our list of phases has no other structure of this formula, so none was compared.", "A partly filled 5f shell has several states in r²SCAN, and a calculation can end in one that is up to 0.1 eV per atom above the lowest, with another gap and another ranking of the magnetic orders.", "The moments on neptunium are the spins alone, without the orbital moment, which opposes the spin and is usually as large or larger. The real moments on neptunium, and their order, may be quite different, or they may vanish.", "Neptunium has no stable isotope, so this crystal is radioactive.", "r²SCAN+rVV10 can give a metal moments that are too large, or that the real one lacks, and can choose the wrong order."], "caution": "Some of these results are doubtful; see the notes after them.", "structure": {"cell": {"a": 5.797, "b": 9.474, "c": 7.16, "beta": 109.31}, "sites": [["Rb", "1a", 0, 0, 0], ["Tl", "2l", 0.5, 0.2361, 0.5], ["Np", "1b", 0, 0.5, 0], ["Cl", "2m", 0.5824, 0, 0.2815], ["Cl", "2n", 0.4547, 0.5, 0.2236], ["Cl", "4o", 0.0432, 0.2977, 0.7663]], "relaxed_in": "r²SCAN+rVV10", "before_relaxation": {"source": "a calculated one from the Alexandria database", "space_group": "P2/m", "cell": {"a": 6.805, "b": 9.56, "c": 7.485, "beta": 91.58}, "sites": [["Rb", "1a", 0, 0, 0], ["Tl", "2l", 0.5, 0.2291, 0.5], ["Np", "1b", 0, 0.5, 0], ["Cl", "2m", 0.3697, 0, 0.274], ["Cl", "2n", 0.3104, 0.5, 0.1881], ["Cl", "4o", 0.1375, 0.3108, 0.7995]]}}, "values": {"formation_energy_eV_per_atom": -1.71, "energy_above_hull_meV_per_atom": 110, "cohesive_energy_eV_per_atom": 3.46, "band_gap_eV": 0.0, "states_at_fermi_level_per_eV_per_atom": 0.16, "unenhanced_sommerfeld_coefficient_mJ_per_K2_per_mol_of_atoms": 0.39, "density_g_per_cm3": 4.54, "volume_Å3_per_atom": 30.93, "magnetic_order": "ferromagnetic", "kind_of_order_is_decided_in_this_method": false, "net_moment_μB_per_formula_unit": 2.0, "formation_energy_with_spin_orbit_eV_per_atom": -1.682, "band_gap_with_spin_orbit_eV": 0.0, "states_at_fermi_level_with_spin_orbit_per_eV_per_atom": 0.18, "dimensions_of_bonding": 3, "is_polar": false, "nearest_neighbours_Å": {"Np–Cl": 2.59, "Tl–Cl": 2.86, "Rb–Cl": 3.31}, "neighbours": {"Rb": "8 Cl (2 at 3.31, 4 at 3.33 and 2 at 3.63 Å)", "Tl": "6 Cl (2 at 2.86 and 4 at 3.15 Å)", "Np": "6 Cl (2 at 2.59 and 4 at 2.61 Å) [NpCl₆ octahedron, angles 84 to 96°]", "Cl1": "2 Tl at 2.86 Å (103° apart) and 2 Rb at 3.31 and 3.63 Å", "Cl2": "1 Np at 2.59 Å and 2 Tl at 3.15 Å", "Cl3": "1 Np at 2.61 Å, 1 Tl at 3.15 Å and 1 Rb at 3.33 Å"}, "lowest_mixture_of_other_formulas": [{"formula": "Rb2NpCl6", "space_group": "P6_3mc", "share_of_atoms": 0.375, "formation_energy_eV_per_atom": -2.336, "structure_is_by_analogy": true}, {"formula": "Tl2NpCl6", "space_group": "P2_1/c", "share_of_atoms": 0.375, "formation_energy_eV_per_atom": -1.813, "structure_is_from": "Alexandria"}, {"formula": "Tl2Cl3", "space_group": "Pnma", "share_of_atoms": 0.139, "formation_energy_eV_per_atom": -1.147, "structure_is_from": "the Materials Project"}, {"formula": "TlCl3", "space_group": "C2/m", "share_of_atoms": 0.111, "formation_energy_eV_per_atom": -0.939, "structure_is_from": "the Materials Project"}], "energy_above_that_mixture_meV_per_atom": 110}, "notes_on_the_results": {"notes": ["The states at the Fermi level are averaged over about 0.1 eV. Its bands overlap so little that this average may be what gives it most of them, so they and the Sommerfeld coefficient are only rough.", "The crystal's relaxation moved far from the starting structure.", "Through its 6 Cl, Tl shares edges with 2 Tl and 2 Np. Through its 6 Cl, Np shares edges with 4 Tl. That count leaves out Rb.", "The crystal's strongest bonds, judged by their lengths, formed layers before its relaxation, and now form a three-dimensional network. A bond that joins them, Rb–Cl, has shortened from 4.81 to 3.63 Å.", "The magnetic order is undecided, since the lowest states are too close to rank with confidence.", "It has no gap, as the valence and conduction bands overlap, by at least 0.19 eV. r²SCAN puts the filled 5f levels of neptunium too high and the empty ones too low, which can close a gap, and then makes its magnetic order unreliable. Such salts are usually insulators, so the real crystal may well have a gap.", "With spin–orbit coupling it has no gap, as the valence and conduction bands, of both spins together, overlap by at least 0.19 eV. Without it there is none, as they overlap by at least 0.19 eV. The two overlaps come from different k-points, so a change in them needn't all be the coupling's."]}, "run_times": {"relaxation_and_ground_state": ["The learned potential PET-OMat, first guess at the structure, which DFT may not use (12 atoms): 9 s on 4 vCPUs (Intel Xeon).", "r²SCAN+rVV10 single point, 2 runs (12 atoms): 57 s (48 k-points, light settings) and 80 s (24 k-points, spin-polarised) on 4 vCPUs (Intel Xeon).", "r²SCAN+rVV10 single point, 21 runs (spin-polarised): from 27 s (12 atoms, 40 k-points, light settings) to 5.2 min (12 atoms, 252 k-points) on 16 vCPUs (Intel Xeon), summing to 23 min.", "r²SCAN+rVV10 single point (24 atoms, 126 k-points, spin-polarised): 6.7 min on 32 vCPUs (Intel Xeon).", "r²SCAN+rVV10 relaxation, unconverged (12 atoms, 45 k-points, spin-polarised, 31 steps): 14 min on 16 vCPUs (Intel Xeon).", "r²SCAN+rVV10 relaxation, 2 runs (12 atoms, spin-polarised): 1.9 min (108 k-points, 2 steps) and 2.0 min (48 k-points, 3 steps) on 16 vCPUs (Intel Xeon).", "r²SCAN+rVV10 single point with band energies, 3 runs (12 atoms, 252 k-points, spin-polarised): from 4.5 min (bands at 201 k-points) to 6.6 min (bands at 22 k-points) on 16 vCPUs, summing to 16 min.", "r²SCAN+rVV10 single point with density of states (12 atoms, 48 k-points, 384-point k-mesh for the density of states, spin-polarised): 2.0 min on 16 vCPUs (Intel Xeon).", "r²SCAN+rVV10+SOC single point with density of states (12 atoms, 48 k-points, 384-point k-mesh for the density of states): 8.3 min on 16 vCPUs (Intel Xeon).", "r²SCAN+rVV10+SOC single point with band energies (12 atoms, 48 k-points, bands at 19 k-points): 4.9 min on 16 vCPUs (Intel Xeon).", "Together these used 23 vCPU-hours."]}}